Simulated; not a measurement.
{"formula": "Mg2FeTeO6", "space_group": "P1", "property": "altermagnetism and spin splitting", "method": {"name": "r²SCAN+U (U = 2.5 eV on Fe)", "program": "dft", "known_error": "Its classing of a given order agreed with a second analysis for all 137 antiferromagnets in our tests, so it is as sure as the calculated order and structure."}, "notes": ["These values belong to the calculated collinear order, which may well not be the real one, and another order would have others.", "The values leave out spin–orbit coupling.", "The remaining notes are on the crystal's structure and ground state.", "In our tests on oxides, the gap in r²SCAN with a U missed measured ones by 0.5 eV on average, and was about as often too wide as too narrow.", "r²SCAN+U can choose the wrong magnetic order, or give one to a crystal that really has none."], "structure": {"cell": {"a": 5.156, "b": 5.18, "c": 5.507, "alpha": 117.1, "beta": 91.07, "gamma": 119.43}, "sites": [["Mg", "1a", 0, 0, 0], ["Mg", "1a", 0.4911, 0.9807, 0.4755], ["Fe", "1a", 0.2818, 0.5599, 0.8455], ["Te", "1a", 0.7951, 0.5859, 0.3857], ["O", "1a", 0.0569, 0.4746, 0.1795], ["O", "1a", 0.1736, 0.0466, 0.6515], ["O", "1a", 0.4223, 0.1193, 0.1815], ["O", "1a", 0.5995, 0.7678, 0.6544], ["O", "1a", 0.6901, 0.7505, 0.1725], ["O", "1a", 0.8855, 0.472, 0.6578]], "relaxed_in": "r²SCAN+U (U = 2.5 eV on Fe)", "starting_structure": "a calculated one from the Alexandria database"}, "values": {"is_altermagnet": false, "largest_spin_moment_within_a_sphere_μB": 3.4}, "ground_state": {"method": "r²SCAN+U", "program": "dft", "energy_above_hull_meV_per_atom": 61, "magnetic_order": "antiferromagnetic"}, "notes_on_the_results": {"notes": ["In the calculated order, spins are parallel out to 5.16 Å, and opposed in all of the Fe–Fe pairs at 5.18 Å and in all at 5.21 Å. The real crystal's pattern can be another.", "It isn't an altermagnet, since a translation takes one spin's atoms to the other's, which makes the two spins' bands the same at every k-point. None of the orders that were searched is one."]}}